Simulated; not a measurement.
{"formula": "ZnMnTi2O6", "space_group": "R3", "property": "surface energy and band edges", "of": {"face": "(0 1 -1 5)", "terminations": ["O, with Mn at 0.25 Å beneath it as cut", "O, with Zn at 0.24 Å beneath it as cut"]}, "method": {"name": "r²SCAN+U (U = 1.7 eV on Mn and 1.4 eV on Ti) on a slab", "program": "dft"}, "notes": ["The slab's two sides differ, so its energy and stress are their means, and any pair of numbers is in the order of the terminations.", "With a U, the d or f electrons at a face may have several states, and no other was sought.", "The slab is bare and stoichiometric. A learned potential (PET-OMat) chose its cut.", "The remaining notes are on the crystal's structure and ground state.", "In our tests on oxides of divalent Mn or Ni, the gap in r²SCAN with a U was mostly too narrow, by up to 1.8 eV.", "r²SCAN+U can choose the wrong magnetic order, or give one to a crystal that really has none."], "caution": "Some of these results are doubtful; see the notes after them.", "structure": {"cell": {"a": 5.115, "c": 14.069}, "sites": [["Zn", "3a", 0, 0, 0], ["Mn", "3a", 0, 0, 0.2786], ["Ti", "3a", 0, 0, 0.4914], ["Ti", "3a", 0, 0, 0.7855], ["O", "9b", 0.0153, 0.6481, 0.0602], ["O", "9b", 0.0479, 0.3501, 0.5499]], "relaxed_in": "r²SCAN+U (U = 1.7 eV on Mn and 1.4 eV on Ti)", "starting_structure": "a calculated one from the Materials Project", "slab": {"atoms": 160, "thickness_A": 19.0, "surface_cell": {"a": 9.11, "b": 10.23, "gamma": 73.7}}}, "values": {"mean_surface_energy_J_per_m2": null, "ionisation_energy_eV": null, "electron_affinity_eV": null}, "ground_state": {"method": "r²SCAN+U", "program": "dft", "energy_above_hull_meV_per_atom": 9, "magnetic_order": "antiferromagnetic"}, "notes_on_the_results": {"notes": ["As cut, the slab has an electric field inside, from a polar cut or from charge that passes between its sides, and it wasn't relaxed. Another termination of this face needn't have one. Such a field tilts a slab's levels, and makes its energy depend on its thickness. So its figures are unreliable, and none is given as a value.", "The cut breaks 8.9 Ti–O (2.07 to 2.10 Å), 6.7 Mn–O (2.10 to 2.26 Å) and 6.7 Zn–O (2.03 to 2.26 Å) bonds per nm², for the two new faces together."], "on_the_method": {"known_error": "None applies, since it gives no value."}}, "run_times": {"this_property": ["The learned potential PET-OMat, first guess at the structure, which DFT may not use (20 atoms): 17 s on 4 vCPUs (AMD EPYC).", "The learned potential PET-OMat, screening and relaxations of candidate slabs, 9 runs: from 10 s (at most 96 atoms) to 9.2 min (at most 200 atoms, 6 faces) on 16 vCPUs, summing to 26 min.", "r²SCAN+U single point, 15 runs (spin-polarised): from 13 s (20 atoms, 72 k-points) to 11 min (100 atoms, 77 k-points, cell with vacuum) on 16 vCPUs, summing to 37 min.", "r²SCAN+U single point with band energies (20 atoms, 32 k-points, bands at 1 k-point, spin-polarised): 30 s on 4 vCPUs (Intel Xeon).", "HSE06 single point with band energies (20 atoms, 32 k-points, bands at 4 k-points, spin-polarised): 73 s on 16 vCPUs (AMD EPYC).", "Together these used 17 vCPU-hours.", "These runs were for 7 cuts of its faces together."]}}